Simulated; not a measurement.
{"formula": "La2Ni4P3", "space_group": "I-4m2", "property": "electric field gradients and quadrupole couplings", "method": {"name": "r²SCAN", "program": "our DFT code", "known_error": "In our tests on 74 crystals, 83 quadrupole couplings of various elements lay typically 10% from the measured ones, and within 25% four times in five, though small ones can be far off."}, "notes": ["The gradients are for atoms at rest. Vzz is the tensor's principal value of largest size. A coupling is the size of eQVzz/h, for the isotope's tabulated quadrupole moment Q (Stone, IAEA, INDC(NDS)-0833, 2021). A site's number counts its element's sites in the structure's order."], "caution": "Some of these results are doubtful; see the notes after them.", "values": {"sites": {"La": {"Vzz_1e21_V_per_m2": 7.24, "asymmetry": 0.43, "Vzz_axis": "at right angles to c", "isotope": "139La", "quadrupole_coupling_size_MHz": 36.1, "highest_NQR_line_MHz": 7.58}, "Ni1": {"Vzz_1e21_V_per_m2": 4.9, "asymmetry": 0.6, "isotope": "61Ni", "quadrupole_coupling_size_MHz": 19.2, "highest_NQR_line_MHz": 10.2}, "Ni2": {"Vzz_1e21_V_per_m2": -3.6, "asymmetry": 0.82, "isotope": "61Ni", "quadrupole_coupling_size_MHz": 14.1, "highest_NQR_line_MHz": 7.8}, "P1": {"Vzz_1e21_V_per_m2": 1.21, "asymmetry": 0.0}, "P2": {"Vzz_1e21_V_per_m2": 3.58, "asymmetry": 0.19}}}, "structure": {"cell": {"a": 3.981, "c": 18.55}, "sites": [["La", "4e", 0, 0, 0.1295], ["Ni", "4e", 0, 0, 0.3046], ["Ni", "4f", 0, 0.5, 0.5005], ["P", "2c", 0, 0.5, 0.25], ["P", "4e", 0, 0, 0.4299]], "relaxed_in": "r²SCAN", "starting_structure": "a guess, made by putting other elements into a known structure and scaling its cell"}, "ground_state": {"method": "r²SCAN", "program": "our DFT code", "energy_above_hull_meV_per_atom": 61, "magnetic_order": "none"}, "notes_on_the_results": {"notes": ["The gradient at Ni1 and Ni2 is less sure than the known error says. In our repeats of gradients over 0.3 × 10²¹ V/m² that passed our other checks, our DFT code's and VASP's sizes differed by over a quarter at 17 of 48 sites of Ni and 12 of 44 of Ir, against 4% of all others.", "At Ni1, Ni2, P1 and P2, a coarser mesh of k-points may change the gradient by up to a quarter, or by 0.04 × 10²¹ V/m² where it is small.", "Where the asymmetry is near 1, Vzz's sign and axis say little."]}, "run_times": {"this_property": ["Our DFT code, r²SCAN single point with electric field gradients, 2 runs (9 atoms): 19 s (1,600 k-points) and 30 s (2,700 k-points) on 16 vCPUs (AMD EPYC)."]}}